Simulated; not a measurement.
{"formula": "SrEuAsBr", "space_group": "R3m", "property": "relaxed structure and formation energy", "method": {"name": "r²SCAN+rVV10", "program": "dft"}, "notes": ["A learned potential took the relaxation's first steps, and DFT finished it. No distortion of lower symmetry was looked for, except any that an order of spins or orbitals brings, so the crystal may be unstable against one.", "The hull is built from a list of measured and predicted phases of these elements, in the same method. Most of those were relaxed by a learned potential and then loosely by DFT, which in a few left the potential's cell as it was.", "Our list of phases has no other structure of this formula, so none was compared.", "r²SCAN can make the volume of a compound of divalent Eu 5% too small."], "caution": "Some of these results are doubtful; see the notes after them.", "structure": {"cell": {"a": 4.458, "c": 21.72}, "sites": [["Sr", "3a", 0, 0, 0], ["Eu", "3a", 0, 0, 0.479], ["As", "3a", 0, 0, 0.7421], ["Br", "3a", 0, 0, 0.239]], "relaxed_in": "r²SCAN+rVV10", "before_relaxation": {"source": "a calculated one from the Open Quantum Materials Database", "space_group": "R3m", "cell": {"a": 4.495, "c": 21.99}, "sites": [["Sr", "3a", 0, 0, 0], ["Eu", "3a", 0, 0, 0.4766], ["As", "3a", 0, 0, 0.7409], ["Br", "3a", 0, 0, 0.2361]]}}, "values": {"formation_energy_eV_per_atom": -1.828, "energy_above_hull_meV_per_atom": 7, "cohesive_energy_eV_per_atom": 4.05, "band_gap_eV": 0.0, "states_at_fermi_level_per_eV_per_atom": 0.16, "unenhanced_sommerfeld_coefficient_mJ_per_K2_per_mol_of_atoms": 0.37, "density_g_per_cm3": 5.26, "volume_Å3_per_atom": 31.15, "magnetic_order": "ferromagnetic", "kind_of_order_is_decided_in_this_method": false, "net_moment_μB_per_formula_unit": 7.0, "dimensions_of_bonding": 3, "is_polar": true, "nearest_neighbours_Å": {"Eu–As": 2.99, "Sr–As": 3.05, "Eu–Br": 3.28}, "neighbours": {"Sr": "3 As at 3.05 Å and 3 Br at 3.29 Å [SrAs₃Br₃ octahedron, angles 85 to 94°]", "Eu": "3 As at 2.99 Å and 3 Br at 3.28 Å [EuAs₃Br₃ octahedron, angles 86 to 96°]", "As": "3 Eu at 2.99 Å and 3 Sr at 3.05 Å", "Br": "3 Eu at 3.28 Å and 3 Sr at 3.29 Å"}, "lowest_mixture_of_other_formulas": [{"formula": "Eu2AsBr", "space_group": "R-3m", "share_of_atoms": 0.5, "formation_energy_eV_per_atom": -1.823, "structure_is_by_analogy": true}, {"formula": "Sr2AsBr", "space_group": "R-3m", "share_of_atoms": 0.5, "formation_energy_eV_per_atom": -1.848, "structure_is_from": "Alexandria"}], "energy_above_that_mixture_meV_per_atom": 7}, "notes_on_the_results": {"notes": ["The states at the Fermi level are averaged over about 0.1 eV. Its bands overlap so little that this average may be what gives it most of them, so they and the Sommerfeld coefficient are only rough.", "Through its 3 As and 3 Br, Sr shares edges with 6 Sr and 6 Eu, and corners with 6 Eu. Through its 3 As and 3 Br, Eu shares edges with 6 Sr and 6 Eu, and corners with 6 Sr.", "The formation energy is relative to fcc Sr (ferromagnetic in r²SCAN+rVV10, unlike the real metal; the moments lower that metal by about 8 meV per Sr atom), distorted bcc Eu (antiferromagnetic in r²SCAN+rVV10), grey As and solid Br₂.", "The magnetic order is undecided, since the lowest states are too close to rank with confidence.", "Any gap is under 0.05 eV, as the valence and conduction bands touch or nearly do. They are at most 0.01 eV apart. r²SCAN puts europium's filled 4f states too high, which often closes a gap, and then makes its magnetic order unreliable. In that functional the crystal's electrons nearly fill whole bands, so the real one may well be a semiconductor.", "r²SCAN+rVV10 can choose the wrong magnetic order in a metal."], "on_the_method": {"known_error": "On compounds with a large volume per atom in our tests, it missed measured formation enthalpies by 0.06 eV per atom and volumes by 1.7% on average. Its competing phases and elements may have used any of our builds. Put on one zero, their energies agreed within 0.13 meV per atom in nine of ten, but about one magnetic run in fifty ended in another state."}}, "run_times": {"relaxation_and_ground_state": ["The learned potential PET-OMat, first guess at the structure, which DFT may not use (4 atoms): 8 s on 4 vCPUs (AMD EPYC).", "r²SCAN+rVV10 single point, 5 runs (spin-polarised): from 15 s (4 atoms, 392 k-points, light settings) to 25 s (4 atoms, 400 k-points, light settings) on 4 vCPUs (Intel Xeon), summing to 1.8 min.", "r²SCAN+rVV10 single point, 4 runs (spin-polarised): from 21 s (8 atoms, 196 k-points, light settings) to 48 s (8 atoms, 1,024 k-points) on 16 vCPUs (Intel Xeon), summing to 2.0 min.", "r²SCAN+rVV10 relaxation, 3 runs (4 atoms, spin-polarised): from 20 s (338 k-points, 5 steps) to 31 s (2,048 k-points, 4 steps) on 16 vCPUs, summing to 82 s.", "r²SCAN+rVV10 single point with band energies, 3 runs (4 atoms, 2,048 k-points, spin-polarised): from 25 s (bands at 180 k-points) to 60 s (bands at 663 k-points) on 16 vCPUs (Intel Xeon), summing to 2.0 min.", "Together these used 93 vCPU-minutes."]}}